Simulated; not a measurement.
{"material": "amorphous SiO₂/largely crystalline HfO₂ with an oxide layer of 75% Lu and 25% Rb", "family": "dipole layers between amorphous silica and largely crystalline hafnia", "design": {"dopant": "Rb", "codopant": "Lu", "share": 75}, "added_cations_1e14_per_cm2": {"Lu": 5.44, "Rb": 1.81}, "method": "Learned potentials made this structure. NEP89 quenched the two films, and PET-MAD relaxed them, and then, with every mass set to 25 u, melted the middle of the stack at 5000 K, held it at 3200 K for 4.5 ps, cooled it to 1400 K in 9 ps and then to 100 K, and relaxed it. r²SCAN at 500 eV (PAW, Γ point, dipole correction) then relaxed it for up to 12 steps, towards 0.12 eV/Å. Atoms tagged 0 stayed where the potentials put them, and those tagged 2 moved as one body. The undoped stacks' and crystalline oxides' values were calculated beforehand in the DFT code, with the same PAW files. A threshold shift is the vacuum step of a blank, which is the same stack with a layer of HfO₂, less this stack's.", "check_against_measurements": "This method missed its check: for six elements, differences between mean shifts were 0.32 V off, where 0.25 was allowed and predicting no change gives 0.44. That supports a large change's direction, and not its size. The other quantities are unchecked. No measured shift was compared for Lu. No measured shift was compared for Rb.", "limits": "There is no silicon channel, gate metal or fixed charge, and the layer was put at the interface by hand. The potentials have no explicit long-range electrostatics. PET-MAD's energies favour large dipoles more than r²SCAN's do, so it probably exaggerates differences between layers. The slab's free faces can set its gap. The melt's height is fixed by an assumed volume for each oxide, which the added thickness mostly repeats.", "note": "This is one small glass. Its step scatters from glass to glass by 0.6 to 1.2 V, depending on the layer, so only the mean of many is a prediction. A state's shares are as the DFT code divides it among the atoms, and another division would give other shares.", "zero_of_the_shifts": "The blank only adds HfO₂ to HfO₂, which should shift nothing, yet its vacuum step lies 0.26 ± 0.05 V from that of the stack with no layer, for an unknown cause. So the zero of these shifts is unsure by about that much, and those from the blank were mostly more negative than the measured ones.", "threshold_shift_of_all_cells_V": {"mean": -0.663, "standard_error": 0.092, "cells": 127, "mean_from_the_stack_with_no_layer": -0.401}, "r2SCAN": {"vacuum_step_hafnia_less_silica_eV": -1.196, "slab_gap_eV": 3.958, "highest_filled_state_shares": {"O": 0.96, "Si": 0.04, "Hf": 0.0, "Lu": 0.0, "Rb": 0.0}, "lowest_empty_state_shares": {"O": 0.41, "Si": 0.01, "Hf": 0.42, "Lu": 0.15, "Rb": 0.01}, "threshold_shift_V": -0.412, "largest_force_left_eV_per_angstrom": 1.097, "dopants": {"Lu": {"effective_coordination_number": 5.02, "oxygen_bond_angstrom": 2.183, "share_of_its_oxygens_on_Si": 0.48, "share_of_its_oxygens_on_Hf": 0.56}, "Rb": {"effective_coordination_number": 6.72, "oxygen_bond_angstrom": 3.073, "share_of_its_oxygens_on_Si": 0.94, "share_of_its_oxygens_on_Hf": 0.06}}, "Si_O_Si_bridges": 42, "oxygens_on_one_Si": 13, "O_O_bonds": 0}, "structure_from_the_learned_potentials": {"cell_angstrom": [10.5, 10.5, 29.0], "elements": "O O O Si O Si O Si O O O Si Si O Si O Si O O Si O O O Si Si O O O Si Si O Si O Si O Si O Si O Si O O Si O Si O O O O Si O O O O O O O O O O Si O Si O Si O O O O O Si O Hf Hf O Hf O O O O O O Hf O Hf Hf O Hf O Hf O O O O O Hf Hf Hf O O Hf O Hf O O O O Hf Hf O O O Hf O O O Hf O O Hf O O O Hf O O O O O O Hf O Hf O O O Hf O O Hf O O Hf O O O O Lu Rb Lu Lu O O O O O O Lu O Rb Lu Lu", "tags": "111010011010001111101001000000111001010101100100101101010011110010001110222112122122121111221112111212121121212122121122212221212111212212121221111111111111111111", "positions_angstrom": [[2.674, 5.621, 9.995], [3.872, 3.753, 11.646], [4.707, 0.368, 9.926], [3.048, 6.274, 8.513], [5.785, 5.46, 9.591], [3.704, 4.766, 6.048], [3.866, 1.414, 7.559], [5.22, 3.201, 12.407], [0.864, 10.303, 13.818], [5.513, 8.206, 5.434], [7.35, 9.191, 17.889], [8.765, 9.824, 6.366], [5.03, 0.634, 8.375], [2.208, 0.648, 5.61], [9.707, 10.43, 13.649], [4.591, 9.661, 12.192], [5.606, 7.022, 9.086], [7.077, 10.384, 11.125], [8.524, 1.617, 9.886], [8.962, 6.721, 6.557], [4.421, 6.534, 12.155], [8.94, 5.704, 7.837], [10.147, 10.12, 5.522], [3.057, 6.522, 13.095], [7.987, 1.631, 8.353], [7.657, 6.452, 5.587], [0.04, 3.918, 8.994], [5.44, 9.821, 7.484], [5.764, 9.775, 5.877], [8.961, 4.293, 8.634], [5.235, 1.573, 12.315], [5.469, 0.233, 11.388], [0.639, 1.329, 9.255], [3.611, 1.467, 5.958], [2.461, 5.691, 5.445], [5.907, 7.238, 11.964], [8.666, 0.412, 7.556], [3.029, 2.533, 16.691], [1.766, 6.825, 7.692], [0.671, 10.188, 9.226], [6.324, 6.992, 7.631], [8.284, 4.612, 10.04], [2.741, 4.083, 10.587], [6.371, 1.542, 8.426], [6.106, 6.777, 6.025], [9.481, 0.415, 12.103], [8.414, 3.063, 7.704], [5.112, 5.533, 5.622], [1.663, 9.662, 10.353], [1.471, 6.856, 6.083], [6.033, 7.873, 10.405], [9.612, 9.759, 9.798], [4.819, 0.511, 5.282], [2.041, 5.307, 13.43], [8.879, 8.308, 6.962], [5.39, 3.919, 13.828], [3.632, 4.993, 7.669], [3.628, 3.132, 5.636], [2.104, 7.71, 12.596], [1.275, 3.448, 11.15], [8.634, 0.234, 10.739], [7.035, 6.028, 11.833], [1.202, 9.896, 6.028], [1.726, 8.403, 5.549], [6.844, 4.899, 10.698], [1.096, 9.805, 7.633], [4.09, 7.516, 8.712], [7.354, 10.024, 5.549], [4.426, 2.372, 17.604], [2.614, 3.118, 9.252], [1.041, 2.823, 9.605], [10.402, 6.494, 5.816], [4.184, 9.375, 23.284], [9.441, 9.37, 23.296], [5.331, 0.622, 23.718], [3.354, 9.262, 19.497], [1.984, 2.612, 18.03], [0.405, 2.37, 21.9], [9.937, 6.031, 18.065], [5.657, 5.874, 21.899], [5.327, 4.125, 23.714], [4.388, 7.432, 19.639], [4.18, 5.871, 23.284], [8.187, 2.37, 21.714], [5.863, 7.482, 18.08], [1.522, 0.622, 22.182], [9.659, 7.963, 19.489], [1.658, 9.72, 15.674], [4.675, 5.577, 17.75], [8.412, 2.352, 19.559], [0.408, 9.372, 21.901], [8.182, 5.874, 21.713], [9.573, 0.482, 19.618], [9.451, 4.187, 19.737], [4.645, 9.151, 17.883], [1.517, 7.621, 22.178], [0.423, 4.218, 18.223], [3.228, 2.285, 19.679], [7.005, 4.004, 20.139], [2.891, 0.627, 23.657], [0.743, 7.62, 18.18], [0.084, 7.616, 23.712], [3.214, 5.766, 19.539], [5.327, 7.622, 23.715], [1.763, 4.18, 20.023], [7.052, 0.621, 20.006], [8.145, 0.622, 23.675], [5.905, 4.059, 18.507], [4.182, 2.371, 23.286], [1.928, 9.496, 18.047], [2.93, 5.868, 21.695], [9.049, 9.04, 14.128], [1.518, 4.12, 22.179], [2.936, 9.383, 21.697], [7.058, 2.448, 18.032], [5.662, 9.375, 21.905], [8.26, 9.408, 19.653], [4.348, 4.012, 19.81], [2.888, 4.123, 23.653], [9.439, 2.368, 23.296], [0.402, 5.869, 21.896], [9.902, 2.404, 18.074], [8.142, 7.623, 23.67], [6.772, 4.123, 22.195], [0.084, 4.119, 23.714], [3.239, 3.916, 15.885], [2.935, 2.37, 21.696], [9.15, 1.014, 14.698], [2.888, 7.624, 23.647], [10.244, 10.048, 16.967], [0.559, 0.785, 18.322], [3.716, 6.695, 14.639], [9.436, 5.868, 23.295], [7.085, 7.626, 20.017], [8.141, 4.121, 23.669], [8.191, 9.38, 21.714], [8.555, 6.026, 19.577], [0.088, 0.619, 23.717], [1.862, 7.595, 19.945], [6.777, 0.623, 22.199], [1.751, 0.771, 20.026], [5.661, 2.372, 21.906], [6.772, 7.623, 22.196], [1.96, 5.897, 17.952], [6.354, 8.049, 13.235], [7.151, 5.704, 18.186], [5.939, 7.236, 16.092], [1.795, 5.674, 15.591], [0.292, 3.044, 13.75], [5.032, 5.303, 15.405], [5.794, 0.513, 17.864], [6.223, 10.436, 15.808], [4.294, 0.596, 19.6], [1.157, 7.763, 16.137], [3.212, 9.43, 14.619], [2.369, 1.176, 16.094], [0.452, 4.284, 16.253], [2.487, 9.656, 12.321], [6.418, 3.522, 11.356], [10.026, 7.089, 11.595], [5.23, 8.845, 14.787], [8.301, 9.966, 15.885]]}, "structure_after_r2SCAN": {"cell_angstrom": [10.5, 10.5, 29.0], "elements": "O O O Si O Si O Si O O O Si Si O Si O Si O O Si O O O Si Si O O O Si Si O Si O Si O Si O Si O Si O O Si O Si O O O O Si O O O O O O O O O O Si O Si O Si O O O O O Si O Hf Hf O Hf O O O O O O Hf O Hf Hf O Hf O Hf O O O O O Hf Hf Hf O O Hf O Hf O O O O Hf Hf O O O Hf O O O Hf O O Hf O O O Hf O O O O O O Hf O Hf O O O Hf O O Hf O O Hf O O O O Lu Rb Lu Lu O O O O O O Lu O Rb Lu Lu", "tags": "111010011010001111101001000000111001010101100100101101010011110010001110222112122122121111221112111212121121212122121122212221212111212212121221111111111111111111", "positions_angstrom": [[2.636, 5.713, 10.026], [3.843, 3.63, 11.78], [4.716, 0.296, 9.925], [3.048, 6.274, 8.513], [5.735, 5.447, 9.579], [3.704, 4.766, 6.048], [3.866, 1.414, 7.559], [5.23, 3.064, 12.326], [1.104, 10.275, 13.299], [5.513, 8.206, 5.434], [7.277, 8.818, 17.291], [8.765, 9.824, 6.366], [5.03, 0.634, 8.375], [2.208, 0.648, 5.61], [9.977, 10.318, 13.383], [4.873, 9.479, 12.123], [5.612, 7.006, 9.062], [7.185, 10.353, 10.992], [8.56, 1.679, 9.86], [8.962, 6.721, 6.557], [4.676, 6.686, 12.013], [8.94, 5.704, 7.837], [10.147, 10.12, 5.522], [3.171, 6.607, 12.618], [7.987, 1.631, 8.353], [7.657, 6.452, 5.587], [0.04, 3.918, 8.994], [5.44, 9.821, 7.484], [5.764, 9.775, 5.877], [8.961, 4.293, 8.634], [5.293, 1.432, 12.273], [5.616, 0.151, 11.31], [0.703, 1.399, 9.252], [3.611, 1.467, 5.958], [2.461, 5.691, 5.445], [6.212, 7.288, 11.837], [8.666, 0.412, 7.556], [2.89, 2.272, 16.038], [1.766, 6.825, 7.692], [0.726, 10.28, 9.176], [6.324, 6.992, 7.631], [8.258, 4.577, 10.019], [2.521, 4.276, 11.022], [6.371, 1.542, 8.426], [6.106, 6.777, 6.025], [9.414, 0.715, 12.112], [8.414, 3.063, 7.704], [5.112, 5.533, 5.622], [1.785, 9.65, 10.156], [1.471, 6.856, 6.083], [6.287, 7.858, 10.27], [9.714, 9.83, 9.832], [4.819, 0.511, 5.282], [2.233, 5.248, 12.425], [8.879, 8.308, 6.962], [5.672, 3.676, 13.742], [3.632, 4.993, 7.669], [3.628, 3.132, 5.636], [2.202, 7.796, 12.241], [1.02, 3.416, 11.319], [8.725, 0.312, 10.706], [7.096, 5.902, 11.805], [1.202, 9.896, 6.028], [1.726, 8.403, 5.549], [6.801, 4.833, 10.635], [1.096, 9.805, 7.633], [4.09, 7.516, 8.712], [7.354, 10.024, 5.549], [4.329, 2.109, 16.89], [2.591, 3.274, 9.591], [1.04, 2.895, 9.742], [10.402, 6.494, 5.816], [4.16, 9.113, 22.571], [9.417, 9.108, 22.583], [5.307, 0.36, 23.005], [3.304, 9.042, 18.767], [1.906, 2.47, 17.371], [0.38, 2.108, 21.187], [9.787, 5.797, 17.341], [5.632, 5.612, 21.186], [5.303, 3.863, 23.0], [4.313, 7.218, 18.966], [4.156, 5.609, 22.571], [8.163, 2.108, 21.0], [5.834, 7.278, 17.531], [1.498, 0.36, 21.469], [9.619, 7.507, 19.056], [1.696, 9.385, 15.119], [4.55, 5.33, 17.135], [8.385, 2.084, 18.874], [0.383, 9.11, 21.188], [8.158, 5.612, 21.0], [9.574, 0.336, 19.171], [9.43, 3.904, 19.016], [4.62, 8.952, 17.178], [1.492, 7.359, 21.465], [0.305, 3.957, 17.471], [3.169, 2.064, 18.973], [6.997, 3.796, 19.433], [2.866, 0.365, 22.944], [0.577, 7.369, 17.526], [0.06, 7.354, 22.998], [3.108, 5.508, 18.805], [5.302, 7.36, 23.002], [1.731, 3.952, 19.338], [7.044, 0.322, 19.244], [8.121, 0.36, 22.962], [5.846, 3.81, 17.843], [4.157, 2.109, 22.573], [1.904, 9.226, 17.27], [2.906, 5.606, 20.982], [9.429, 8.812, 13.489], [1.494, 3.858, 21.466], [2.911, 9.121, 20.983], [7.008, 2.233, 17.358], [5.638, 9.113, 21.192], [8.422, 9.129, 18.912], [4.309, 3.752, 19.143], [2.863, 3.861, 22.939], [9.414, 2.106, 22.583], [0.378, 5.607, 21.183], [9.849, 2.073, 17.376], [8.117, 7.361, 22.956], [6.748, 3.861, 21.482], [0.06, 3.857, 23.001], [3.016, 3.634, 15.174], [2.91, 2.108, 20.982], [9.574, 0.488, 14.829], [2.864, 7.362, 22.934], [9.865, 9.23, 17.102], [0.454, 0.442, 17.689], [3.454, 6.461, 14.24], [9.412, 5.606, 22.582], [7.041, 7.356, 19.336], [8.116, 3.859, 22.956], [8.166, 9.118, 21.001], [8.459, 5.711, 18.902], [0.064, 0.357, 23.003], [1.816, 7.341, 19.193], [6.752, 0.361, 21.486], [1.722, 0.482, 19.273], [5.637, 2.11, 21.192], [6.747, 7.361, 21.483], [1.831, 5.572, 17.196], [6.794, 8.099, 13.053], [7.04, 5.45, 17.47], [5.932, 7.047, 15.504], [1.575, 5.328, 14.814], [-1.602, 3.023, 13.554], [4.926, 5.211, 15.001], [5.848, 0.295, 17.308], [6.494, 10.273, 15.252], [4.25, 0.371, 18.924], [1.006, 7.474, 15.456], [3.323, 9.287, 14.271], [2.161, 0.882, 15.619], [0.176, 4.04, 15.501], [2.743, 9.744, 11.979], [6.372, 3.417, 11.216], [10.435, 7.05, 10.746], [5.322, 8.799, 14.381], [8.353, 9.252, 15.331]]}, "run_times": ["melt and quench of 2 cells with the learned potential PET-MAD, 64 runs (162 atoms): 2,003 to 5,338 s each on 4 vCPUs (AMD EPYC, Intel Xeon).", "r²SCAN relaxation, 128 runs (162 atoms): 145 to 901 s each on 16 vCPUs (AMD EPYC, Intel Xeon).", "HSE06 single point, 4 runs (162 atoms): 586 to 920 s each on 16 vCPUs (AMD EPYC, Intel Xeon)."]}